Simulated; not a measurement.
{"formula": "AlP", "space_group": "F-43m", "property": "an insulator's quasiparticle gap, as photoemission measures it", "method": {"name": "G₀W₀, starting from the crystal as relaxed in r²SCAN", "program": "dft", "settings": {"start": "r²SCAN"}, "as_run": ["G₀W₀ from r²SCAN, by the DFT code, on the structure that r²SCAN relaxed in the DFT code, with the screening's full dependence on frequency and without spin–orbit coupling or phonons."], "by_quantity": ["band gap, least direct gap: G₀W₀ from r²SCAN"], "in_general": "One step of many-body perturbation theory corrects a starting functional's band edges for screened exchange and correlation. Excitons, phonons and spin–orbit coupling, which usually lower absorption edges, are left out. Started from r²SCAN it averaged 0.1 eV above 24 simple solids' measured gaps, and started from HSE06 0.3, scattering by 0.2. From r²SCAN, shallow filled d levels left gaps too narrow, by 1.4 eV in CuCl and 0.5 in ZnO, probably partly because our basis is incomplete. The DFT code calculates the quasiparticle levels. Our own scripts extrapolate them in plane waves and k-points, interpolate the corrections onto the crystal's denser bands, and for heavy atoms may estimate spin–orbit coupling from its effect in r²SCAN."}, "notes": ["G₀W₀ from r²SCAN, by the DFT code, on the structure that r²SCAN relaxed in the DFT code, with the screening's full dependence on frequency and without spin–orbit coupling or phonons."], "values": {"band_gap_by_G₀W₀_from_r²SCAN_in_eV": 2.65, "least_direct_gap_by_G₀W₀_from_r²SCAN_in_eV": 4.46, "excess_of_the_least_direct_gap_over_the_band_gap_by_G₀W₀_from_r²SCAN_in_eV": 1.81}, "structure": {"cell": {"a": 5.479}, "sites": [["Al", "4a", 0, 0, 0], ["P", "4c", 0.25, 0.25, 0.25]], "relaxed_in": "r²SCAN", "starting_structure": "a measured one from the Crystallography Open Database"}, "notes_on_the_results": {"notes": ["Band gap by G₀W₀: 2.65 eV, indirect, from Γ to X. The least direct gap is 4.46 eV, at Γ.", "In r²SCAN, G₀W₀'s two edge states lie 1.93 eV apart. With bare exact exchange in place of r²SCAN's exchange and correlation they would lie 7.4 eV apart, so screening takes back 4.7 eV. The quasiparticles' weights Z are 0.78 at the top and 0.80 at the bottom.", "Convergence: 512 k-points, with the screening and the empty bands cut off at 100 eV, give an unconverged 2.46 eV. Extrapolating the mesh, from 128 and 512 points, changes that by 0.00 eV. Extrapolating the basis, by runs with harder PAW files and cutoffs of up to 600 eV on a coarser mesh, changes it by +0.19 eV. The numerical error is about ±0.05 eV, mostly from the basis."], "on_the_method": {"caveats": ["The numerical error is about ±0.05 eV, mostly from the basis."], "uncertainty_of_the_calculation": {"band gap": "0.05 eV"}}}, "run_times": {"this_calculation": ["G₀W₀@r²SCAN quasiparticle energies with their ground state, 7 runs (2 atoms): from 2 s (2×2×2 k-mesh, 97 bands, 100 eV screening cutoff) to 2.3 min (2×2×2 k-mesh, 1,380 bands, 600 eV screening cutoff) on 4 vCPUs, summing to 4.5 min.", "r²SCAN single point with band energies, 2 runs (2 atoms, 6×6×6 k-mesh): 1 s (bands at 9 k-points) and 1 s (bands at 16 k-points) on 4 vCPUs (AMD EPYC).", "Together these used 18 vCPU-minutes."]}}